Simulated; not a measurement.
{"fragment": "CH3C(CH)CH3", "formula": "C4H7", "face": "Cu(111)", "about": "Part of a network of reactions for the thermal atomic layer deposition of Cu on itself. The slab was cut from the crystal at rev-vdW-DF2's lattice (a = 3.608 Å), and is 6.2 Å thick, with its lowest 50% of atoms held. In rev-vdW-DF2's tests of this slab with Cl, CO and an adatom, a finer k-mesh than the energies' moved an energy of adsorption by up to 0.02 eV (1.4%), a wider cell (where the site was the same) by 0.03 eV (2.2%), and more held layers by 0.04 eV (3.0%), where the percentages are of those energies' mean size.", "method": "Plane-wave PAW DFT. rev-vdW-DF2 made the structures and vibrations, from starts that learned potentials proposed, and r²SCAN+rVV10, optB88-vdW and RPBE are single points on those structures. optB88-vdW is close kin to rev-vdW-DF2, so their agreement shows little, and RPBE has no dispersion, so it binds large fragments too weakly. A star marks what is adsorbed. Each fragment is alone in its cell on a clean face, where a film that grows is crowded and rough. Energies are electronic, with no zero-point energy unless they say so. The slab is Cu64, with its lowest 32 atoms held, in a cell of 0.90 nm² by 25 Å, with a dipole correction. Its k-mesh is 2×2 shifted for structures and 4×4 shifted for energies, which are extrapolated from a Gaussian smearing of 0.2 eV. Each energy had a search for lower electronic states. rev-vdW-DF2's also tested for a magnet, and the other methods have spin only where it found one. Free molecules and solids were relaxed in rev-vdW-DF2 too, in cells and meshes of their own, and each method has one cutoff for them and the slab. Atoms count as bonded within 1.22 times the sum of their covalent radii plus 0.1 Å, and hollows of different stacking aren't told apart. Wavenumbers are with the slab held still, so by the reduced mass the stretch of a bond to one of its atoms is too low, by up to about half where that atom is much the lighter.", "search": "The learned potential PET-MAD relaxed 112 starts, which were made by docking it at random sites. It then tried 64 changes to the lowest. Another learned potential relaxed 144 more starts. DFT relaxed 5 of the proposed structures.", "known_errors": ["Against 9 binding energies of H, O and small molecules on Ru, Rh and Ir, derived from measurements, the mean absolute error was 0.33 eV (29% of the mean size) in rev-vdW-DF2, 0.49 (43%) in r²SCAN+rVV10, 0.33 (29%) in optB88-vdW and 0.29 (25%) in RPBE. In rev-vdW-DF2, all of them were too strong. RPBE's error is mostly that of NH₃ and two alkanes, which it binds too weakly or not at all. In rev-vdW-DF2, 7 differences between them of over 0.2 eV (0.61 on average) were 25% off, and 100% had the right sign. So rev-vdW-DF2 missed our pass mark (0.2 eV and 25%, with differences under 50% off and 85% right in sign). Trends between faces are barely tested. No measured case had a halogen, a precursor or a large ligand, or was on Mo or a compound.", "A random 75 early fragments were searched again, about three times as hard and from another seed. In rev-vdW-DF2 that found a state over 0.1 eV lower (3% of a mean formation energy) in 6 of them, by at most 0.8 eV. The larger ones among them had had about 50 to 65 starts on PET-MAD, where later ones have 112."], "formation_energy_eV": {"reaction": "4 CH4(g) → CH3C(CH)CH3* + 4.5 H2(g)", "rev-vdW-DF2": 3.66, "r²SCAN+rVV10": 3.81, "optB88-vdW": 3.63, "RPBE": 4.91, "range": "1.28 eV, 32% of their mean size (0.18 eV without RPBE)", "signs": "agree"}, "in_rev-vdW-DF2": {"bonded": "C to 3 Cu", "bonds_to_the_slab_Å": {"C1–Cu(s)": [2.01, 2.14, 2.27]}, "own_bonds_Å": {"C1–C3": 1.37, "C3–C4": 1.5, "C3–C8": 1.5}, "bader_charge_e": -0.32, "bader_charges_e": {"C1": -0.39, "C3": -0.0, "C4": 0.01, "C8": 0.02}, "work_function_eV": {"clean": 5.02, "with_it": 4.16}, "d_band_centre_of_the_bonded_atoms_when_clean_eV": -2.44, "largest_move_of_a_slab_atom_Å": 0.13, "wavenumbers_cm-1": "38 60 83 138 153 193 208 253 409 426 549 751 819 917 938 1040 1044 1147 1326 1347 1362 1384 1402 1417 1425 1500 2619 2876 2922 2946 2962 2968 3023", "structure_Å": "C1 0.00 0.00 1.60; H2 -0.02 -1.11 1.81; C3 -0.46 0.63 2.73; C4 -0.40 2.11 2.97; H5 0.11 2.65 2.16; H6 0.16 2.31 3.91; H7 -1.40 2.54 3.11; C8 -1.04 -0.15 3.88; H9 -1.08 -1.23 3.67; H10 -0.45 0.01 4.79; H11 -2.06 0.20 4.10; Cu(s) -1.38 0.65 0.10; Cu(s) -0.10 -1.59 -0.01; Cu(s) 1.19 0.67 0.13"}, "run_times": ["a search for a fragment's poses with the learned potential PET-MAD (75 atoms): 412 s on 16 vCPUs (AMD EPYC).", "relaxations with a learned potential, and not DFT (75 atoms): 22 s on one shared H100.", "rev-vdW-DF2 relaxation of a slab, 6 runs (64 to 75 atoms): 33 to 519 s each on 16 vCPUs (AMD EPYC, Intel Xeon).", "rev-vdW-DF2 single point on a slab, with a search for lower electronic states, 3 runs (64 to 75 atoms): 22 to 950 s each on 16 vCPUs (AMD EPYC).", "r²SCAN+rVV10 single point on a slab, with a search for lower electronic states, 2 runs (64 to 75 atoms): 210 to 393 s each on 16 vCPUs (AMD EPYC, Intel Xeon).", "optB88-vdW single point on a slab, with a search for lower electronic states, 2 runs (64 to 75 atoms): 73 to 148 s each on 16 vCPUs (Intel Xeon).", "RPBE single point on a slab, with a search for lower electronic states, 2 runs (64 to 75 atoms): 50 to 122 s each on 16 vCPUs (AMD EPYC, Intel Xeon).", "rev-vdW-DF2 force constants of an adsorbate by finite differences in the DFT code, 2 runs (75 atoms): 625 to 1,603 s each on 16 vCPUs (AMD EPYC, Intel Xeon)."]}